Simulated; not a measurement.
{"formula": "Cd4SiS6", "space_group": "Cc", "property": "surface energy and band edges", "of": {"face": "(2 0 -1)", "terminations": ["half a plane of S, with S at 0.42 Å beneath it as cut", "half a plane of S, with S at 0.13 Å beneath it as cut"]}, "method": {"name": "r²SCAN on a slab", "program": "dft"}, "notes": ["The cut leaves half of one plane on each side, and a face that ends in a whole plane can have very different values.", "The cut breaks 8.4 Cd–S (2.54 to 2.64 Å) bonds per nm², for the two new faces together.", "The slab's two sides differ, so its energy and stress are their means, and any pair of numbers is in the order of the terminations.", "The slab is bare and stoichiometric. A learned potential (PET-OMat) chose its cut.", "The remaining notes are on the crystal's structure and ground state.", "The gap in r²SCAN is typically 20 to 30% too narrow, by our tests."], "caution": "Some of these results are doubtful; see the notes after them.", "structure": {"cell": {"a": 12.432, "b": 7.097, "c": 12.457, "beta": 110.54}, "sites": [["Cd", "4a", 0, 0.0774, 0], ["Cd", "4a", 0.1319, 0.3023, 0.3446], ["Cd", "4a", 0.3167, 0.3879, 0.6926], ["Cd", "4a", 0.3441, 0.1056, 0.0043], ["Si", "4a", 0.0674, 0.23, 0.7549], ["S", "4a", 0.1116, 0.4719, 0.6768], ["S", "4a", 0.1373, 0.0131, 0.2068], ["S", "4a", 0.1405, 0.2703, 0.9354], ["S", "4a", 0.3222, 0.2485, 0.507], ["S", "4a", 0.3863, 0.2617, 0.2031], ["S", "4a", 0.4485, 0.2707, 0.8862]], "relaxed_in": "r²SCAN", "starting_structure": "a measured one from the Crystallography Open Database", "slab": {"atoms": 66, "thickness_A": 18.4, "surface_cell": {"a": 7.1, "b": 12.33, "gamma": 73.3}}}, "values": {"mean_surface_energy_J_per_m2": null, "ionisation_energy_eV": null, "electron_affinity_eV": null}, "ground_state": {"method": "r²SCAN", "program": "dft", "energy_above_hull_meV_per_atom": 0, "magnetic_order": "none"}, "notes_on_the_results": {"notes": ["As cut, the slab has an electric field inside, from a polar cut or from charge that passes between its sides, and it wasn't relaxed. Another termination of this face needn't have one. Such a field tilts a slab's levels, and makes its energy depend on its thickness. So its figures are unreliable, and none is given as a value."], "on_the_method": {"known_error": "None applies, since it gives no value."}}, "run_times": {"this_property": ["The learned potential PET-OMat, first guess at the structure, which DFT may not use (22 atoms): 12 s on 4 vCPUs (AMD EPYC).", "The learned potential PET-OMat, screening and relaxations of candidate slabs, 6 runs (at most 128 atoms): from 73 s (1 face) to 5.8 min (14 faces) on 16 vCPUs, summing to 22 min.", "r²SCAN single point, 30 runs: from 15 s (44 atoms, 20 k-points) to 6.5 min (132 atoms, 20 k-points, cell with vacuum) on 16 vCPUs (AMD EPYC), summing to 61 min.", "r²SCAN single point, 6 runs (22 atoms): from 36 s (24 k-points) to 67 s (30 k-points) on 4 vCPUs (Intel Xeon), summing to 5.1 min.", "r²SCAN single point with band energies, 2 runs (22 atoms, bands at 1 k-point): 30 s (15 k-points) and 44 s (24 k-points) on 4 vCPUs (Intel Xeon).", "HSE06 single point (22 atoms, 24 k-points): 34 s on 32 vCPUs (Intel Xeon).", "Together these used 23 vCPU-hours.", "These runs were for 9 cuts of its faces together."]}}